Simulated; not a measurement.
{"formula": "La2Pd3AgAs4", "space_group": "P-4m2", "property": "Bader charges", "method": {"name": "r²SCAN, with Bader's analysis of the density", "program": "our DFT code", "known_error": "In our tests on over 100 crystals, our DFT code's and VASP's mean charges of an element differed by 0.01 e in the median, and by about 0.3 e at most, in perchlorates, where our DFT code's match a calculation with all the electrons."}, "notes": ["Sites are numbered by element in the order of the structure's list, and are given only where an element's atoms differ by 0.05 e or more.", "A Bader charge is not an oxidation state: in a salt it's usually smaller, and in an alloy it also counts how the atoms share the space.", "Our own script averages the atoms' charges, and gives any maximum of the density on a bond between two like atoms of a non-metal or metalloid to those atoms.", "Electrons between the atoms, as in an electride, count as an atom's unless the density has a maximum there."], "structure": {"cell": {"a": 4.486, "c": 10.022}, "sites": [["La", "2g", 0, 0.5, 0.2559], ["Pd", "1a", 0, 0, 0], ["Pd", "2g", 0, 0.5, 0.6126], ["Ag", "1b", 0.5, 0.5, 0], ["As", "1c", 0.5, 0.5, 0.5], ["As", "1d", 0, 0, 0.5], ["As", "2g", 0, 0.5, 0.8606]], "relaxed_in": "r²SCAN", "starting_structure": "a calculated one from the Alexandria database"}, "values": {"mean_charges_e": {"La": 1.66, "Pd": -0.45, "Ag": -0.06, "As": -0.48}, "charges_of_unlike_sites_e": {"Pd1": -0.41, "Pd2": -0.47, "As1": -0.32, "As2": -0.32, "As3": -0.63}, "mean_basin_volumes_Å3": {"La": 22.1, "Pd": 19.0, "Ag": 18.6, "As": 20.4}}, "ground_state": {"method": "r²SCAN", "program": "our DFT code", "energy_above_hull_meV_per_atom": 34, "magnetic_order": "none"}, "run_times": {"this_property": ["Our DFT code, r²SCAN single point with Bader charges (10 atoms, 432 k-points): 46 s on 4 vCPUs (AMD EPYC)."]}}